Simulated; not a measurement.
{"step": "CF2O* → CFO* + F*", "face": "Ir(111)", "about": "Part of a network of reactions for the thermal atomic layer deposition of Ir on itself. The slab was cut from the crystal at rev-vdW-DF2's lattice (a = 3.859 Å), and is 11.1 Å thick, with its lowest 67% of atoms held. In rev-vdW-DF2's tests of this slab with Cl, CO and an adatom, a finer k-mesh than the energies' moved an energy of adsorption by up to 0.02 eV (1.0%), a wider cell (where the site was the same) by 0.05 eV (2.3%), and more held layers by 0.06 eV (2.9%), where the percentages are of those energies' mean size.", "method": "Plane-wave PAW DFT in our DFT code. rev-vdW-DF2 made the structures and vibrations, from starts that learned potentials proposed, and r²SCAN+rVV10, optB88-vdW and RPBE are single points on those structures. optB88-vdW is close kin to rev-vdW-DF2, so their agreement shows little, and RPBE has no dispersion, so it binds large fragments too weakly. A star marks what is adsorbed. Each fragment is alone in its cell on a clean face, where a film that grows is crowded and rough. Energies are electronic, with no zero-point energy unless they say so. The slab is Ir96, with its lowest 64 atoms held, in a cell of 1.03 nm² by 27.5 Å, with a dipole correction. Its k-mesh is 2×2 shifted for structures and 3×3 shifted for energies, which are extrapolated from a Gaussian smearing of 0.2 eV. Each energy had a search for lower electronic states. rev-vdW-DF2's also tested for a magnet, and the other methods have spin only where it found one. Wavenumbers are with the slab held still, so by the reduced mass the stretch of a bond to one of its atoms is too low, by up to about half where that atom is much the lighter. Reactants and products are each at their lowest found, and apart, from runs that aren't among those timed here. Free molecules and solids were relaxed in rev-vdW-DF2 too, in cells and meshes of their own, and each method has one cutoff for them and the slab. Atoms count as bonded within 1.22 times the sum of their covalent radii plus 0.1 Å, and hollows of different stacking aren't told apart.", "search": "The learned potential PET-MAD began 18 scans and 40 guesses with the bonds half made, and refined the lowest, which it also tried at 24 other places. Another learned potential climbed from 32 copies of the lowest tops. DFT tried 1 of the lowest paths, and a lower one may exist. Moves between sites and conformers are taken to be faster than the step. One calculator jumped between all these structures, which is the likely cause of any warning on its trajectory's energy.", "known_errors": ["Against 15 barriers of small molecules on Ru, Rh, Ir and NiAl, derived from measurements (three are those of functionals that match molecular beams, one of them RPBE), the mean absolute error was 0.41 eV (46% of the mean size) in rev-vdW-DF2, 0.50 (55%) in r²SCAN+rVV10, 0.35 (39%) in optB88-vdW and 0.16 (18%) in RPBE. On average rev-vdW-DF2 put the 7 from the gas 0.56 eV (77%) too low, the 5 splittings on the surface 0.29 eV (31%) too low and the 3 recombinations 0.28 eV (22%) too high. In rev-vdW-DF2, 29 differences between them of over 0.2 eV (0.87 on average) were 58% off, and 86% had the right sign. So rev-vdW-DF2 missed our pass mark (0.2 eV and 25%, with differences under 50% off and 85% right in sign). RPBE met it. Trends between faces are barely tested. No measured case had a halogen, a precursor or a large ligand, or was on Mo or a silicide.", "A random 162 steps were searched again on PET-MAD alone, about three times as hard and from another seed. In rev-vdW-DF2 its top was over 0.1 eV lower (about 14% of a typical barrier) in 24, and that much higher in 11. Only 10 of the lower ones were converged saddles that lead to the products, and those were at most 0.5 eV lower.", "As a test of the program alone, VASP made r²SCAN+rVV10 single points on the same structures for 1099 steps of smaller fragments without spin. Its barriers differed from our DFT code's by a mean 0.004 eV (0.6% of their mean size), and by at most 0.03."], "outcome": "The top is a saddle that was converged on DFT's forces, with a negative curvature along its mode. DFT relaxations from its two sides gave the structures before and after it. Those could stop at 0.05 eV/Å, so either may be a shelf and no true minimum.", "top_above_the_reactants_eV": {"rev-vdW-DF2": 0.08, "r²SCAN+rVV10": 0.09, "optB88-vdW": 0.06, "RPBE": 0.04, "range": "0.05 eV, of values near zero (0.03 eV without RPBE)"}, "top_above_the_free_molecule_eV": {"rev-vdW-DF2": -0.4, "r²SCAN+rVV10": -0.69, "optB88-vdW": -0.43, "RPBE": 0.47, "range": "1.16 eV, 233% of their mean size (0.29 eV without RPBE)", "signs": "differ, but only by RPBE's"}, "reaction_energy_eV": {"rev-vdW-DF2": -0.56, "r²SCAN+rVV10": -0.59, "optB88-vdW": -0.61, "RPBE": -0.7, "range": "0.14 eV, 23% of their mean size (0.05 eV without RPBE)", "signs": "agree"}, "rates": {"about": "By transition-state theory, at kT/h over the highest in free energy of the top and the two sides, with no tunnelling, diffusion or count of equivalent paths. Where two fragments meet, a constant is per site, and is to be multiplied by both coverages. The adsorbate's atoms vibrate harmonically on a rigid slab, with imaginary modes and those under 50 cm⁻¹ raised to that, which understates the entropy of what is loosely bound.", "°C": [200, 300, 400], "forward": {"rev-vdW-DF2_zero_point_change_to_the_top_eV": -0.02, "rev-vdW-DF2_prefactor_over_the_top_at_300_°C_per_s": "3.0e+12", "log10_rate_constant_per_s": {"rev-vdW-DF2": [11.8, 12.0, 12.0], "r²SCAN+rVV10": [11.7, 11.9, 12.0], "optB88-vdW": [12.0, 12.1, 12.2], "RPBE": [12.2, 12.3, 12.3], "range": [0.5, 0.4, 0.3], "range_without_RPBE": [0.3, 0.2, 0.2]}}, "backward": {"rev-vdW-DF2_zero_point_change_to_the_top_eV": 0.0, "rev-vdW-DF2_prefactor_over_the_top_at_300_°C_per_s": "4.9e+11", "log10_rate_constant_per_s": {"rev-vdW-DF2": [4.9, 6.0, 6.9], "r²SCAN+rVV10": [4.5, 5.7, 6.6], "optB88-vdW": [4.6, 5.8, 6.7], "RPBE": [3.8, 5.2, 6.1], "range": [1.1, 0.8, 0.8], "range_without_RPBE": [0.4, 0.3, 0.3]}}, "from_the_gas": {"about": "Of an ideal gas that is trapped at every collision, and then either leaves or takes this step, on 15 sites a nm².", "collisions_per_site_and_s_at_10_Pa": [9900.0, 9000.0, 8300.0], "log10_chance_per_collision": {"rev-vdW-DF2": [-1.0, -1.6, -2.0], "r²SCAN+rVV10": [0.0, -0.1, -0.2], "optB88-vdW": [-0.7, -1.3, -1.8], "RPBE": [-10.3, -9.3, -8.6], "range": [10.3, 9.2, 8.4], "range_without_RPBE": [1.0, 1.5, 1.8]}}}, "in_rev-vdW-DF2": {"apart": {"CF2O*": "O to 2 Ir; C to 1 Ir", "F*": "F to 1 Ir", "CFO*": "O to 1 Ir; C to 1 Ir"}, "along_the_path": {"before": {"eV_against_the_top_on_the_structures_mesh": -0.03, "parting_C2–F4_Å": 1.39, "bonded": "O to 1 Ir; C to 1 Ir"}, "top": {"eV_against_the_top_on_the_structures_mesh": 0.0, "parting_C2–F4_Å": 1.47, "bonded": "O to 1 Ir; C to 1 Ir"}, "after": {"eV_against_the_top_on_the_structures_mesh": -0.67, "parting_C2–F4_Å": 2.69, "bonded": "O to 1 Ir; C to 1 Ir; F to 1 Ir"}}, "at_the_top": {"bonds_to_the_slab_Å": {"O1–Ir(s)": [2.05], "C2–Ir(s)": [2.1]}, "own_bonds_Å": {"O1–C2": 1.33, "C2–F3": 1.35, "C2–F4": 1.47}, "bader_charge_e": -0.67, "bader_charges_e": {"O1": -0.98, "C2": 1.51, "F3": -0.62, "F4": -0.58}, "work_function_eV": {"clean": 5.75, "with_it": 6.19}, "d_band_centre_of_the_bonded_atoms_when_clean_eV": -2.13, "largest_move_of_a_slab_atom_Å": 0.11, "wavenumbers_cm-1": "51i 106 146 221 233 382 465 495 671 739 997 1099", "structure_Å": "O1 0.00 0.00 2.01; C2 1.27 0.38 2.02; F3 1.97 -0.20 3.02; F4 1.32 1.81 2.36; Ir(s) -0.61 0.12 0.06; Ir(s) 2.13 0.15 0.11"}}, "notes": ["In RPBE the reactant lies above the free molecule at this structure, so that method's rates here mean little.", "No barrier was sought between the gas and its adsorbed state."], "run_times": ["a search for a fragment's poses with the learned potential PET-MAD (100 atoms): 198 s on 16 vCPUs (AMD EPYC).", "a search for a step's saddles with the learned potential PET-MAD (100 atoms): 673 s on 16 vCPUs (AMD EPYC).", "rev-vdW-DF2 search for a saddle and its ends in our DFT code, with the learned potential PET-MAD choosing the steps (100 atoms): 462 s on 16 vCPUs (AMD EPYC).", "rev-vdW-DF2 relaxation of a slab in our DFT code (96 atoms): 58 s on 16 vCPUs (AMD EPYC).", "rev-vdW-DF2 single point on a slab in our DFT code, with a search for lower electronic states, 3 runs (96 to 100 atoms): 30 to 541 s each on 16 vCPUs (AMD EPYC).", "r²SCAN+rVV10 single point on a slab in our DFT code, with a search for lower electronic states, 2 runs (96 to 100 atoms): 206 to 214 s each on 16 vCPUs (AMD EPYC).", "optB88-vdW single point on a slab in our DFT code, with a search for lower electronic states, 2 runs (96 to 100 atoms): 52 to 70 s each on 16 vCPUs (AMD EPYC).", "RPBE single point on a slab in our DFT code, with a search for lower electronic states, 2 runs (96 to 100 atoms): 39 to 52 s each on 16 vCPUs (AMD EPYC).", "searches for saddles and their ends with a learned potential, and not DFT (100 atoms): 26 s on one shared H100.", "rev-vdW-DF2 force constants of an adsorbate by finite differences in our DFT code (100 atoms): 509 s on 16 vCPUs (AMD EPYC)."]}